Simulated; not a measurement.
{"formula": "Ta2O5", "space_group": "C2/c", "property": "a dopant's or impurity's charge states, levels and formation energy", "of": {"defect": "As on Ta's site"}, "series": ["Guests on Ta's site in Ta2O5 (C2/c)", "As on Ta's site in different crystals"], "results": {"r²SCAN": {"method": {"name": "r²SCAN supercell at one k-point, searched from several starting structures in PBEsol, corrected for its size, and set against HSE06's band edges, with the energies of the states that are stable or nearly so from a larger supercell of 168 atoms", "program": "VASP 6.6.1 for the supercells and the alignment of the band edges, and our DFT code for the host's permittivities, gap in HSE06 and competing phases, with our own scripts for the search, the relaxations and the size correction", "known_error": "As it's run here, against 16 measured levels of s and p elements on a site (12 in Si or Ge), this method was 0.09 eV off on average, or 7% of the gap (34% at worst), where guessing mid-gap is 31% off. That passed our mark. It gave no value for 2 more. The tests of the method as it's run here weren't blind: the calculation, and our rules for which values count, were refined after results on those cases had been seen, though nothing was fitted to them. Localised holes have come out as much as 0.8 eV too deep, which for Zn in Ga₂O₃ was 108% of the measured depth. Formation energies were checked only for 8 interstitial 3d metals in Si, and were 0.43 eV (16%) from measured ones on average, and mostly too low.", "formation_energies": "They are VASP's, all raised by 0.14 eV, which is our DFT code's difference from it on single points at a charge of 0, each with its own elements. That is because VASP's PAW files here are lighter."}, "values": {"host_band_gap_in_HSE06_eV": 4.74, "stable_charges": [1, 0, -2], "further_charges_may_be_stable": true, "transition_levels": [{"charges": "+1/0", "rests_on": "the carrier's orbital in the distorted cell without it, which avoids self-interaction", "above_valence_band_eV": 0.84, "below_conduction_band_eV": 3.9, "kind": "hole localised at the defect"}, {"charges": "0/-2", "above_valence_band_eV": 3.03, "below_conduction_band_eV": 1.71}], "formation_energy_with_fermi_level_at_valence_band_top_eV": {"+1": 0.98, "0": 1.82, "-1": 5.27, "-2": 7.88}, "formation_energy_with_fermi_level_in_mid_gap_eV": 1.82, "growth_for_these_energies": {"favours_the_defect": "most", "chemical_potentials_from_elements_at_0_K_eV": {"As": -2.57, "Ta": -8.07}, "in_equilibrium_with": ["solid Ta₉O₂₁(AsO₄) (structure by analogy)"]}, "unpaired_electrons": {"+1": 1, "0": 0, "-2": 0}, "capture_of_a_carrier": {"charge_before": -2, "captures": "hole", "zero_phonon_line_eV": 2.61, "relaxation_energy_eV": 0.86, "mean_phonon_energy_meV": 78, "huang_rhys_factor": 11.1, "classical_barrier_to_nonradiative_capture_eV": 0.88, "emission_peak_if_radiative_eV": 1.74, "emission_width_at_300_K_eV": 0.64}}, "bader_charges": {"method": "Bader's partition of r²SCAN's density in our DFT code, on VASP's structures and spins, in units of e. They are usually much smaller than formal charges.", "by_the_cell's_charge": {"+2": {"guest": 2.88, "atom_that_it_replaces": 3.05, "nearest_neighbours": [{"element": "O", "count": 6, "mean_charge": -1.03, "in_the_perfect_crystal": -1.23}]}, "0": {"guest": 2.9, "atom_that_it_replaces": 3.05, "nearest_neighbours": [{"element": "O", "count": 6, "mean_charge": -1.21, "in_the_perfect_crystal": -1.23}]}, "−2": {"guest": 1.94, "atom_that_it_replaces": 3.05, "nearest_neighbours": [{"element": "O", "count": 3, "mean_charge": -1.19, "in_the_perfect_crystal": -1.17}]}}}, "second_code": {"method": "Our DFT code repeated the stable states in r²SCAN as single points on VASP's structures and spins, with its own PAW files and its own energies of the elements. It then searched each for a lower electronic state, with the spin free and the atoms held. The structures, the band edges, any change in a larger supercell and any hydrogen-like estimate are taken from the first calculation, so those aren't checked. For a localised carrier only the closed shell at its structure was repeated, since its energy is taken from that.", "levels_above_valence_band": {"(+1/0)": {"VASP_eV": 0.84, "dft_eV": 0.85, "difference_as_percent_of_the_gap": 0.3}, "(0/−2)": {"VASP_eV": 3.03, "dft_eV": 2.99, "difference_as_percent_of_the_gap": -0.8}}, "formation_energy_from_the_elements_in_mid_gap": {"VASP_eV": 7.17, "dft_eV": 7.31, "difference_as_percent": 2.0}, "search_by_charge": {"+2": "It found no state more than 0.05 eV lower.", "0": "It found no state more than 0.05 eV lower.", "−2": "It found no state more than 0.05 eV lower."}}, "g0w0": {"method": "Our DFT code ran G₀W₀ from r²SCAN, without spin–orbit coupling, on the host's own cell, with a k-mesh of 3×3×3, and on the defect's closed shells, with the supercell's 70 sites and one k-point. A closed shell's quasiparticle gives the level with the atoms held, and our own code corrects that for the cell's size, taking its charge as a point. VASP's energy of the relaxation that follows is added where an electron leaves, and subtracted where one arrives. A level that takes several electrons at once is the mean of its steps. These levels weren't converged in the cell's size or checked against measurements, and a d or f level can depend strongly on the functional from which G₀W₀ starts.", "host's_gap_eV": 4.9, "levels": {"(0/−2)": {"r²SCAN's_level_as_percent_of_HSE06's_gap": 64, "G₀W₀'s_level_above_its_valence_band_eV": 3.11, "as_percent_of_its_gap": 63, "steps": [{"from_charge": 0, "to_charge": -1, "G₀W₀'s_level_with_the_atoms_held_eV": 4.72, "r²SCAN's_relaxation_energy_eV": 1.0, "change_in_a_larger_supercell_eV": 0.03}, {"from_charge": -2, "to_charge": -1, "G₀W₀'s_level_with_the_atoms_held_eV": 1.56, "r²SCAN's_relaxation_energy_eV": 0.86, "change_in_a_larger_supercell_eV": 0.05}]}}}}, "HSE06": {"method": {"name": "HSE06 supercell at one k-point, with the atoms relaxed from where r²SCAN left them after a search in PBEsol, and corrected for its size, with r²SCAN's changes of energy in a larger supercell of 168 atoms", "program": "Our DFT code, after the semilocal runs in VASP 6.6.1, with our own scripts for the search, the relaxations and the size correction", "known_error": "As it's run here, against 18 measured levels of s and p elements on a site (13 in Si or Ge), this method was 0.08 eV off on average, or 9% of the gap (36% at worst), and mostly too high, where guessing mid-gap is 32% off. That passed our mark. The tests of the method as it's run here weren't blind: the calculation, and our rules for which values count, were refined after results on those cases had been seen, though nothing was fitted to them. It usually binds a localised hole less deeply than the study in r²SCAN does."}, "values": {"host_band_gap_eV": 4.75, "stable_charges": [2, 1, 0, -2], "transition_levels": [{"charges": "+2/+1", "above_valence_band_eV": 0.65, "below_conduction_band_eV": 4.1}, {"charges": "+1/0", "above_valence_band_eV": 0.86, "below_conduction_band_eV": 3.89}, {"charges": "0/-2", "above_valence_band_eV": 3.01, "below_conduction_band_eV": 1.74}], "capture_of_a_carrier": {"charge_before": 1, "captures": "electron", "zero_phonon_line_eV": 3.89, "relaxation_energy_eV": 1.64, "mean_phonon_energy_meV": 54, "huang_rhys_factor": 30.3, "classical_barrier_to_nonradiative_capture_eV": 0.77, "emission_peak_if_radiative_eV": 2.25, "emission_width_at_300_K_eV": 0.79}, "further_charges_may_be_stable": true}}, "DD-RSH-CAM": {"method": {"name": "DD-RSH-CAM supercell at one k-point, with the atoms relaxed from where r²SCAN left them after a search in PBEsol, and corrected for its size, with r²SCAN's changes of energy in a larger supercell of 168 atoms", "program": "Our DFT code, after the semilocal runs in VASP 6.6.1, with our own scripts for the search, the relaxations and the size correction", "known_error": "As it's run here, against 16 measured levels of s and p elements on a site (13 in Si or Ge), this method was 0.10 eV off on average, or 10% of the gap (42% at worst), and mostly too high, where guessing mid-gap is 31% off. That passed our mark. It gave no value for 2 more. The tests of the method as it's run here weren't blind: the calculation, and our rules for which values count, were refined after results on those cases had been seen, though nothing was fitted to them. Localised holes have come out over 1 eV too deep, which for Li in MgO is over 150% of the measured depth."}, "values": {"host_band_gap_eV": 5.64, "stable_charges": [2, 1, 0, -2], "transition_levels": [{"charges": "+2/+1", "above_valence_band_eV": 1.13, "below_conduction_band_eV": 4.51}, {"charges": "+1/0", "above_valence_band_eV": 1.8, "below_conduction_band_eV": 3.84}, {"charges": "0/-2", "above_valence_band_eV": 3.64, "below_conduction_band_eV": 2.0}], "further_charges_may_be_stable": true}}}, "agreement": "The functionals r²SCAN, HSE06 and DD-RSH-CAM agree that this defect can turn positive (a donor level) or negative (an acceptor level), but not on its charges: in r²SCAN it is stable at a charge of +1, 0 and −2; in HSE06 and DD-RSH-CAM at +2, +1, 0 and −2. A level counts here however deep it is, and needn't dope the crystal. In r²SCAN a state at a disputed charge isn't counted, so that difference may not be real. Further charges may be stable in each. Of the levels that can be compared, (+1/0) differs most: r²SCAN, HSE06 and DD-RSH-CAM put it 18%, 18% and 32% of the way up their gaps, and differ by 14% of the gap. These results aren't independent: the hybrids start from r²SCAN's structures and spins, or from each other's, and try no other charge, and r²SCAN takes HSE06's band edges.", "formation_energy_from_the_elements_in_mid_gap": {"about": "The guest comes from its element at 0 K, and any atom that it replaces returns to its own, so no compound limits their chemical potentials. The Fermi level is in the middle of HSE06's gap, and each method has its own lowest charge there. The elements have r²SCAN's structures and magnetic orders in each method, but for weak moments and moves worth under 0.05 eV, and any change that r²SCAN found in a larger supercell is added in each. Unless it's noted otherwise, the r²SCAN and rev-vdW-DF2 values are VASP's, shifted by our DFT code's difference from it on single points in r²SCAN. The HSE06 value comes from the same code and supercells as its levels, with no dispersion forces. The rev-vdW-DF2 value comes from single points in VASP on r²SCAN's structures and spins, at each charge within 0.5 eV of the lowest in r²SCAN. HSE06's and rev-vdW-DF2's formation energies haven't been checked against measurements. HSE06's value rests on elemental Ta, and a hybrid is poorly suited to a metal with partly filled d bands.", "r²SCAN": {"program": "VASP, shifted towards our DFT code", "charge": 0, "energy_eV": 7.31}, "HSE06": {"program": "our DFT code", "charge": 0, "energy_eV": 7.17, "by_charge_with_fermi_level_at_valence_band_top_eV": {"+2": 5.66, "+1": 6.31, "0": 7.17, "−2": 13.19}}, "rev-vdW-DF2": {"program": "VASP, shifted towards our DFT code", "charge": 0, "energy_eV": 6.88}, "agreement": {"on_the_sign": "they agree", "spread_eV": 0.43, "spread_as_percent_of_the_mean_size": 6}}, "explaining_quantities": {"about": "These are for the first supercell, and the charges that came out stable, except those whose energy is only an estimate. Each functional relaxes from the last one's structure, and stops once it's predicted to gain under 8 meV more (16 in r²SCAN, after its first step), so distances may be a few hundredths of an Å off its own minimum, or still the last one's. One k-point can split bonds that should be equal, by as much as 6% for a soft centre in a narrow gap, and so a splitting of that size doesn't show a real distortion. A guest's move off its site may be false too. Orbitals are Kohn–Sham ones at the supercell's one k-point, which misses the band edges, and count from that functional's own valence-band top with no correction for the cell's charge, so they aren't transition levels. The nearest atoms needn't all be bonded.", "host_band_edges_on_r²SCAN's_structure_with_the_mean_potentials_aligned": {"r²SCAN": {"valence_band_top_eV": 0.0, "conduction_band_bottom_eV": 3.63}, "HSE06": {"valence_band_top_eV": -0.72, "conduction_band_bottom_eV": 4.02}}, "host_static_permittivity_in_r²SCAN_principal_values": [20.1, 29.1, 47.3], "r²SCAN": {"moments_and_shares": "within VASP's atomic spheres", "nearest_atoms_of_the_replaced_atom_Å": {"O": [1.84, 1.91, 1.99, 1.99, 2.13, 2.16]}, "by_charge": {"+2": {"is_settled": false, "nearest_atoms_Å": {"O": [1.73, 1.76, 1.77, 1.93, 1.96, 2.11]}, "guest_off_its_site_Å": 0.18, "largest_move_of_a_host_atom_Å": 0.72, "the_cell's_moment_μB": 0, "highest_filled_orbital": {"eV": -0.03, "percent_on_the_guest": 0}, "lowest_empty_orbital": {"eV": 3.12, "percent_on_the_guest": 0}}, "+1": {"nearest_atoms_Å": {"O": [1.76, 1.79, 1.8, 1.91, 1.92, 1.94]}, "guest_off_its_site_Å": 0.23, "largest_move_of_a_host_atom_Å": 0.23, "percent_of_the_trapped_carrier_on_the_guest": 0}, "0": {"nearest_atoms_Å": {"O": [1.77, 1.82, 1.86, 1.87, 1.94, 1.94]}, "guest_off_its_site_Å": 0.13, "largest_move_of_a_host_atom_Å": 0.2, "the_cell's_moment_μB": 0, "highest_filled_orbital": {"eV": -0.02, "percent_on_the_guest": 0}, "lowest_empty_orbital": {"eV": 3.4, "percent_on_the_guest": 14}}, "-2": {"nearest_atoms_Å": {"O": [1.77, 1.85, 1.88, 2.44, 2.47, 2.54]}, "guest_off_its_site_Å": 0.25, "largest_move_of_a_host_atom_Å": 0.26, "the_cell's_moment_μB": 0, "highest_filled_orbital": {"eV": 1.31, "percent_on_the_guest": 29}, "lowest_empty_orbital": {"eV": 3.73, "percent_on_the_guest": 0}}}}, "HSE06": {"moments_and_shares": "Hirshfeld's and Voronoi's, in our DFT code", "nearest_atoms_of_the_replaced_atom_Å": {"O": [1.83, 1.91, 1.98, 1.99, 2.12, 2.15]}, "by_charge": {"+2": {"nearest_atoms_Å": {"O": [1.71, 1.74, 1.76, 1.9, 1.92, 2.12]}, "guest_off_its_site_Å": 0.19, "largest_move_of_a_host_atom_Å": 0.76, "the_cell's_moment_μB": 0, "highest_filled_orbital": {"eV": -0.04, "percent_on_the_guest": 0}, "lowest_empty_orbital": {"eV": 4.67, "percent_on_the_guest": 11}}, "+1": {"nearest_atoms_Å": {"O": [1.81, 1.82, 1.83, 1.83, 1.86, 1.94]}, "guest_off_its_site_Å": 0.24, "largest_move_of_a_host_atom_Å": 0.2, "the_cell's_moment_μB": 1, "moment_on_the_guest_μB": 0.01, "highest_filled_orbital": {"eV": -0.1, "percent_on_the_guest": 0}, "lowest_empty_orbital": {"eV": 2.43, "percent_on_the_guest": 1}}, "0": {"nearest_atoms_Å": {"O": [1.76, 1.81, 1.85, 1.87, 1.93, 1.94]}, "guest_off_its_site_Å": 0.13, "largest_move_of_a_host_atom_Å": 0.2, "the_cell's_moment_μB": 0, "highest_filled_orbital": {"eV": -0.05, "percent_on_the_guest": 0}, "lowest_empty_orbital": {"eV": 4.59, "percent_on_the_guest": 10}}, "-2": {"nearest_atoms_Å": {"O": [1.77, 1.84, 1.88, 2.46, 2.49, 2.55]}, "guest_off_its_site_Å": 0.25, "largest_move_of_a_host_atom_Å": 0.27, "the_cell's_moment_μB": 0, "highest_filled_orbital": {"eV": 1.48, "percent_on_the_guest": 31}, "lowest_empty_orbital": {"eV": 4.85, "percent_on_the_guest": 0}}}}, "DD-RSH-CAM": {"moments_and_shares": "Hirshfeld's and Voronoi's, in our DFT code", "nearest_atoms_of_the_replaced_atom_Å": {"O": [1.82, 1.9, 1.98, 1.99, 2.12, 2.14]}, "by_charge": {"+2": {"nearest_atoms_Å": {"O": [1.7, 1.73, 1.76, 1.88, 1.88, 2.16]}, "guest_off_its_site_Å": 0.2, "largest_move_of_a_host_atom_Å": 0.78, "the_cell's_moment_μB": 0, "highest_filled_orbital": {"eV": -0.04, "percent_on_the_guest": 0}, "lowest_empty_orbital": {"eV": 5.68, "percent_on_the_guest": 7}}, "+1": {"nearest_atoms_Å": {"O": [1.79, 1.81, 1.81, 1.82, 1.86, 1.92]}, "guest_off_its_site_Å": 0.24, "largest_move_of_a_host_atom_Å": 0.21, "the_cell's_moment_μB": 1, "moment_on_the_guest_μB": 0.01, "highest_filled_orbital": {"eV": -0.1, "percent_on_the_guest": 0}, "lowest_empty_orbital": {"eV": 4.12, "percent_on_the_guest": 1}}, "0": {"nearest_atoms_Å": {"O": [1.74, 1.8, 1.84, 1.87, 1.92, 1.93]}, "guest_off_its_site_Å": 0.13, "largest_move_of_a_host_atom_Å": 0.2, "the_cell's_moment_μB": 0, "highest_filled_orbital": {"eV": -0.07, "percent_on_the_guest": 0}, "lowest_empty_orbital": {"eV": 5.55, "percent_on_the_guest": 7}}, "-2": {"nearest_atoms_Å": {"O": [1.75, 1.81, 1.85, 2.55, 2.55, 2.6]}, "guest_off_its_site_Å": 0.3, "largest_move_of_a_host_atom_Å": 0.31, "the_cell's_moment_μB": 0, "highest_filled_orbital": {"eV": 1.71, "percent_on_the_guest": 35}, "lowest_empty_orbital": {"eV": 5.76, "percent_on_the_guest": 0}}}}}, "structure": {"host": {"relaxed_in": "r²SCAN", "relaxed_by": "our DFT code", "cell": {"a": 12.823, "b": 4.867, "c": 5.535, "beta": 103.8}, "sites": [["Ta", "8f", 0.1403, 0.2463, 0.2657], ["O", "4e", 0, 0.1033, 0.25], ["O", "8f", 0.1103, 0.4453, 0.9752], ["O", "8f", 0.2049, 0.0705, 0.6276]], "starting_structure": "a calculated one from the Open Quantum Materials Database"}, "defect_in_r²SCAN": {"supercell_vectors_Å": [[6.411, -7.301, 0.028], [-7.755, -2.434, 5.341], [-5.068, -7.301, -5.397]], "the_16_nearest_atoms_from_the_guest_by_charge_Å": {"+2, not settled": [["O", -1.66, -0.46, -0.02], ["O", 0.93, -1.32, -0.69], ["O", 0.01, 1.02, -1.44], ["O", 0.29, -0.65, 1.8], ["O", 0.03, 1.69, 0.99], ["O", 1.49, 1.28, 0.76], ["O", 2.81, -1.14, 1.34], ["O", -1.11, -1.53, -2.75], ["Ta", 2.2, 0.21, 2.61], ["O", -0.68, -3.23, 1.15], ["Ta", -3.5, 0.17, -0.17], ["Ta", -0.68, -2.24, 2.69], ["Ta", 0.66, -2.24, -2.7], ["O", -2.88, 1.69, -1.26], ["Ta", 0.64, 2.56, -2.51], ["Ta", 2.89, -2.23, -0.17]], "+1": [["O", -0.01, 0.77, -1.58], ["O", -0.68, 1.36, 0.93], ["O", -1.62, -0.76, -0.2], ["O", 1.73, 0.7, 0.41], ["O", 0.27, -0.94, 1.65], ["O", 0.89, -1.52, -0.82], ["Ta", 2.2, -0.1, 2.36], ["O", 1.01, 3.17, -0.88], ["Ta", -3.44, -0.18, -0.34], ["O", 2.84, -1.62, 1.26], ["Ta", -0.7, 2.33, 2.54], ["O", -2.9, 1.35, -1.46], ["Ta", 0.62, 2.23, -2.75], ["O", 1.15, 1.42, 3.1], ["Ta", -0.68, -2.56, 2.49], ["O", 2.5, 1.4, -2.25]], "0": [["O", -0.08, 0.88, -1.54], ["O", -1.69, -0.66, -0.15], ["O", -0.7, 1.42, 0.98], ["O", 0.85, -1.48, -0.77], ["O", 1.7, 0.81, 0.47], ["O", 0.23, -0.84, 1.74], ["Ta", 2.12, 0.02, 2.44], ["O", 2.77, -1.49, 1.34], ["O", 0.92, 3.29, -0.8], ["Ta", -3.5, -0.07, -0.27], ["O", -1.22, -1.73, -2.89], ["Ta", -0.76, 2.4, 2.56], ["O", -2.97, 1.47, -1.39], ["Ta", 0.55, 2.33, -2.68], ["O", 2.44, 1.53, -2.18], ["Ta", -0.76, -2.43, 2.57]], "-2": [["O", 0.01, 0.86, -1.55], ["O", -1.65, -0.82, -0.13], ["O", -0.58, 1.43, 1.09], ["O", 1.32, -1.88, -0.82], ["O", 2.19, 0.82, 0.78], ["O", 0.55, -1.04, 2.26], ["O", -2.75, 1.38, -1.23], ["Ta", -3.4, -0.15, -0.14], ["O", -0.91, -1.84, -2.72], ["O", 1.21, 3.15, -0.67], ["Ta", 2.32, -0.15, 2.56], ["Ta", 0.82, 2.27, -2.58], ["Ta", -0.5, 2.29, 2.71], ["O", 2.68, 1.4, -2.02], ["O", -0.47, -3.5, 1.16], ["O", 3.02, -1.65, 1.46]]}}}, "notes": {"on all the methods": ["Charges from +2 to −2 were calculated, in a supercell of 70 atoms whose images lie 9.7 Å apart. There, at one mean-value k-point, away from Γ, VASP relaxed 86 defect structures with PBEsol, and then, with r²SCAN, the best at each charge that the defect held. A relaxation stops, often at its first step in the second functional, once it is predicted to gain under 4 meV more in the first or 8 meV in the second (16 after its first step), and that gain is counted. One that runs out of steps may have up to 50 meV left. The size correction (after Kumagai and Oba) uses a static permittivity of 20 to 47 by axis. Of the structures in PBEsol, 36 began from random distortions, at charges of +2, +1, 0, −1 and −2. Where PBEsol left other forms near the best there, the lowest few were relaxed in r²SCAN too. Last, four in PBEsol began from the best structure of a nearby charge. That stage found no clearly lower state that is counted. Since the first supercell's size can decide between close structures, three more of them, at a charge of +2, were relaxed in r²SCAN in a larger one too. No clearly lower state came of that.", "An electron that might trap itself beside it wasn't sought.", "This As has no valence electron left to give once the defect's charge is 0, so at +2 the further holes are on the host's atoms.", "Only the nearest neighbours are listed, so longer bonds may be left out.", "Every value leaves out spin–orbit coupling, which in r²SCAN narrows the host's gap by 0.03 eV (1%).", "The host was relaxed with its symmetry kept. On a coarser k-mesh that both codes took, VASP's gap with the supercell's PAW files differs from our DFT code's in HSE06 by −0.093 eV (−2.0%), and in DD-RSH-CAM by −0.162 eV (−2.9%). The conduction-band bottom is set by our DFT code's gap, so depths below it from VASP's cells would change by as much against VASP's own.", "DD-RSH-CAM's share of exact exchange comes from the electronic permittivity in r²SCAN, and wasn't made self-consistent. Fitted to the screening in the random-phase approximation on r²SCAN's bands, its inverse range is 1.43 Å⁻¹.", "The search can still miss a lower structure. In 91 settled defects of a random sample, twelve further random starting structures at each charge that they held lowered the least energy at some Fermi level by over 0.1 eV in 11, in r²SCAN's first supercell. The median of those falls was 0.4 eV (17% of the gap), and the largest 1.9 eV. Counting unstable charges too, 27 of 424 states fell by over 0.1 eV. This record's values include no such further random structures.", "To scale any error here, 0.1 eV is 2.1% of this crystal's gap in HSE06. The tests and other runs of ours that the methods' notes cite mostly used earlier builds of the programs."], "on r²SCAN": ["Aligned by the mean electrostatic potential, HSE06's valence-band top lies 0.72 eV below r²SCAN's, and its conduction-band bottom 0.39 eV above r²SCAN's, whose gap is 3.63 eV with the supercell's settings. Unless it is said below, a deep level stays put while those edges move, so its depth changes by that edge's shift.", "With r²SCAN, VASP also relaxed the states that are stable or nearly so in a larger supercell, of 168 atoms whose images lie 12.8 Å apart, and corrected them likewise. That changed their energies by +0.17 eV at +2, −0.05 eV at +1, −0.01 eV at +1 with the hole trapped, 0.00 eV at 0, +0.03 eV at −1 and +0.08 eV at −2. The results include those changes, while the structures and the relaxation that follows a capture are the first cell's. Any other charge takes the change of the nearest one that was repeated without a trapped carrier. Counting from the valence-band top, the first cell alone gave (+2/+1) unsettled at 0.51 eV; (+1/0) at 0.82 eV; (0/−2) at 2.99 eV.", "At the level (+1/0) the hole is localised on a single O (one with 1 As and 2 Ta neighbours). Its energy is taken from the orbital that it empties, in the distorted cell with that orbital filled, since r²SCAN would spread it out, and moves with the valence-band top from r²SCAN to HSE06. The level (0/−2) takes more than one electron at once (negative U), and there the charge −1 lies 0.42 eV higher.", "At a charge of 0, it has 6 O at 1.77 to 1.94 Å, where Ta had 6 O at 1.84 to 2.15 Å. At a charge of +2, it has 6 O at 1.73 to 2.11 Å, where Ta had 6 O at 1.84 to 2.15 Å, and one O atom has moved 0.7 Å off its site, and two O have formed a bond of 1.54 Å. At a charge of −2, it has 3 O at 1.77 to 1.88 Å, where Ta had 6 O at 1.84 to 2.15 Å (of which 3 O are now 2.44 to 2.54 Å away). At a charge of +1 the defect has the localised hole. 75% of its orbital is on one O. The O's bond to As, of 1.87 Å, lengthens by 0.07 Å, and its 2 bonds to Ta, of 2.19 Å, lengthen by between 0.15 and 0.20 Å.", "At a charge of −2 the defect can capture a hole from the valence-band top, which frees 2.61 eV. The atoms then move, by 2.7 amu^½ Å in mass-weighted distance, and give 0.86 eV to phonons, so the emission peaks at 1.74 eV. Of that relaxation, 0.27 eV is the correction for the cell's size, mostly for the ions' polarisation beyond it. The motion and its forces are only those within the cell. By the forces that set off that motion, the phonons' mean energy is 78 meV, and so the Huang–Rhys factor is 11. That makes the band 0.61 eV wide at half its height in the cold, and 0.64 eV at 300 K. The two states' parabolas cross 0.88 eV up, which is the classical barrier to capture without light. Any error in HSE06's gap passes into these energies. This capture is at the level (−1/−2), 2.61 eV above the valence-band top and 2.13 eV below the conduction-band bottom. That isn't among the levels above, since the state at a charge of −1 misses being stable by 0.42 eV where it comes nearest. In that state, with one unpaired electron and 31% of the atoms' spin on one As, it has 6 O at 1.76 to 2.29 Å, where Ta had 6 O at 1.84 to 2.15 Å. Stiff modes rule the phonons' mean energy, so the Huang–Rhys factor is a lower bound. The hole is taken from its band's edge, though by this method it first traps itself in this crystal, by 0.50 eV, which would lower the zero-phonon line by as much. In our tests of an earlier version of this method in GaN, emission peaks were 0.15 to 0.9 eV too low, or 4 to 26% of its gap.", "At a charge of +2, some of the holes are in a bond between the host's own O atoms. In r²SCAN the lowest such bond that we found in the perfect crystal, calculated likewise, has its own level (+2/0) 0.56 eV above the valence-band top. The defect's state in r²SCAN lies about as low as it would with such holes in such bonds far away, so they are taken as the host's, and that method counts no charge from +2 up. By this method a hole also traps itself in the perfect crystal, by 0.50 eV, so no more than the rest of its depth binds it to the defect. Whether a charge more positive than +1 is stable isn't known, since that turns on an energy that this method can't give.", "These numbers aren't settled, and are only for information. With the Fermi level at the valence-band top, the formation energy came out at 0.66 eV at a charge of +2. Counted from the valence-band top, the runs put the level (+2/+1) at 0.32 eV.", "O₂ is taken as no richer than at 1000 K and 1 bar, and all else is at 0 K. With the Fermi level less than 0.80 eV below the conduction-band bottom its energy is below zero, so it would form until it had pushed the Fermi level back.", "In such a compound of Ta, HSE06's gap may be too wide as well as too narrow, and the levels' depths err with it. The edges' error also passes into the formation energies of charged states, and of those with a shallow or localised carrier.", "The chemical potentials rest on energies at 0 K in r²SCAN, by our DFT code, of the elements, the host and any competing phases, each relaxed within its symmetry and searched for lower magnetic states in small cells. Those phases were picked from lists of known and predicted crystals by earlier calculations and learned potentials' estimates, so one may have been missed. Unmeasured cells that seem to be only the host with a little of the guest weren't counted.", "The formation energy depends only on the difference between the two chemical potentials, and other pairs may give the same.", "The potentials depend on a compound of which our lists have no measured structure. If it isn't really so stable, the defect would usually cost less.", "Between the charges +2 and 0 this As's Bader charge changes by only 0.02 e, so the carriers that make that difference probably lie mostly on the host's atoms."], "on HSE06": ["Our DFT code then relaxed the perfect cell and six of the defect's structures in HSE06, on the same lattice. The perfect cell's atoms moved by up to 0.04 Å, which gained 0.10 eV, and the defect's structures were given the same moves beforehand. The valence-band top and the gap of 4.75 eV are HSE06's by our DFT code for the crystal's own cell, whose atoms were relaxed likewise, but on a k-mesh and with its symmetry kept. That widened the gap by 0.01 eV.", "At each structure's end our DFT code searched for a lower electronic state, with the net spin free. The atoms were held in that search, so it can miss a state that is lower only once they have moved. For the states that count it found none more than 0.03 eV lower.", "With r²SCAN, VASP also relaxed the states that are stable or nearly so in a larger supercell, of 168 atoms whose images lie 12.8 Å apart, and corrected them likewise. That changed their energies by +0.17 eV at +2, −0.01 eV at +1, 0.00 eV at 0, +0.03 eV at −1 and +0.08 eV at −2. HSE06 wasn't run in that cell, and its energies at those charges are given the same changes. Any other charge takes the change of the nearest one that was repeated without a trapped carrier. Where its own hole is spread and not trapped, that state takes the change of the one without it.", "As the Fermi level rises through the gap, the defect's charge goes from +2 to +1, then 0, then −2. (+2/+1) lies 0.65 eV above the valence-band top and 4.10 eV below the conduction-band bottom. (+1/0) lies 0.86 eV above the valence-band top and 3.89 eV below the conduction-band bottom. (0/−2) lies 3.01 eV above the valence-band top and 1.74 eV below the conduction-band bottom. It takes more than one electron at once (negative U), and there the charge −1 lies 0.51 eV higher.", "Counting from the valence-band top, the study from r²SCAN's energies, in HSE06's gap of 4.74 eV on r²SCAN's structure, has (+2/+1) unsettled at 0.32 eV; (+1/0) at 0.84 eV; (0/−2) at 3.03 eV. That study's energy at a charge of +1 isn't plain r²SCAN's, whose self-interaction tends to spread a carrier. The trapped hole's energy is taken from its orbital, as calculated in the same structure without that carrier. Not all of that study's levels are settled.", "At a charge of 0, it has 6 O at 1.76 to 1.94 Å, where Ta had 6 O at 1.83 to 2.15 Å. At a charge of +1, with one unpaired electron and 83% of the atoms' spin on one O, it has 6 O at 1.81 to 1.94 Å, where Ta had 6 O at 1.83 to 2.15 Å. At a charge of +2, it has 6 O at 1.71 to 2.12 Å, where Ta had 6 O at 1.83 to 2.15 Å, and one O atom has moved 0.8 Å off its site, and two O have formed a bond of 1.47 Å. At a charge of −2, it has 3 O at 1.77 to 1.88 Å, where Ta had 6 O at 1.83 to 2.15 Å (of which 3 O are now 2.46 to 2.55 Å away), and lies 0.3 Å off the site.", "The defect's own relaxation in HSE06 gained 0.07 eV at +2, 0.34 eV at +1, 0.01 eV at 0, 0.08 eV at −1 and 0.02 eV at −2. With self-interaction taken out, the study in r²SCAN traps a hole 0.84 eV from the valence-band top, at a charge of +1. Methods can differ by half an eV or more on such a carrier, even on one structure.", "At a charge of +1 the defect can capture an electron from the conduction-band bottom, which frees 3.89 eV. The atoms then move, by 3.9 amu^½ Å in mass-weighted distance, and give 1.64 eV to phonons, so the emission peaks at 2.25 eV. Of that relaxation, 0.34 eV is the correction for the cell's size, mostly for the ions' polarisation beyond it. The motion and its forces are only those within the cell. By the forces that set off that motion, the phonons' mean energy is 54 meV, and so the Huang–Rhys factor is 30. That makes the band 0.70 eV wide at half its height in the cold, and 0.79 eV at 300 K. The two states' parabolas cross 0.77 eV up, which is the classical barrier to capture without light. Any error in HSE06's gap passes into these energies. Stiff modes rule the phonons' mean energy, so the Huang–Rhys factor is a lower bound. This hybrid's light, as it's calculated here, wasn't checked against measurement.", "The charge +1 is stable by only 0.10 eV, which is within this method's error, so it may not be stable at all. In the study in r²SCAN, the last hole at a charge of +2 is bound hardly more deeply, if at all, than one that traps itself in the perfect crystal, which gains 0.50 eV with its self-interaction avoided. So it may belong or pass to the host, and that charge may not be stable. In such a compound of Ta, HSE06's gap may be too wide as well as too narrow, and the levels' depths err with it.", "The search didn't go past a charge of +2, at which two O are bonded to each other. Such a state can often take a further hole, so a higher charge may be stable.", "The search can miss holes that are trapped on separate anions, and the hybrid was given a further start for them only where its notes say so, on one choice of atoms. So a state with several holes may lie lower than any here, by some tenths of an eV or more, which would move or add levels on the valence band's side.", "At a charge of +2, some of the holes are in a bond between the host's own O atoms. In HSE06 the lowest such bond that we found in the perfect crystal, calculated likewise, has its own level (+2/0) 0.67 eV above the valence-band top. To move two of the defect's holes into one far away would cost 0.17 eV at +2."], "on DD-RSH-CAM": ["Our DFT code then relaxed the perfect cell and six of the defect's structures in DD-RSH-CAM, on the same lattice. The perfect cell's atoms moved by up to 0.07 Å, which gained 0.39 eV, and the defect's structures were given the same moves beforehand. The valence-band top and the gap of 5.64 eV are DD-RSH-CAM's by our DFT code for the crystal's own cell, whose atoms were relaxed likewise, but on a k-mesh and with its symmetry kept. That widened the gap by 0.02 eV. DD-RSH-CAM's share of exact exchange falls from 100% at short range to 19% at long range, which is the inverse of the crystal's electronic permittivity, and is half way between at 0.3 Å. Where a band edge is made of d levels whose shell isn't full, DD-RSH-CAM's gap can be far too wide: by 1 to 3 eV in the monoxides from MnO to NiO (Liu et al., 2020, J. Phys.: Condens. Matter 32, 015502). In our tests it is 0.7 eV too wide in TiO₂, whose shell is empty, and in LiCoO₂, whose cobalt has no moment, it is 6.5 eV where HSE06 gives 4.2.", "At each structure's end our DFT code searched for a lower electronic state, with the net spin free. The atoms were held in that search, so it can miss a state that is lower only once they have moved. For the states that count it found none more than 0.03 eV lower.", "With r²SCAN, VASP also relaxed the states that are stable or nearly so in a larger supercell, of 168 atoms whose images lie 12.8 Å apart, and corrected them likewise. That changed their energies by +0.17 eV at +2, −0.01 eV at +1, 0.00 eV at 0, +0.03 eV at −1 and +0.08 eV at −2. DD-RSH-CAM wasn't run in that cell, and its energies at those charges are given the same changes. Any other charge takes the change of the nearest one that was repeated without a trapped carrier. Where its own hole is spread and not trapped, that state takes the change of the one without it.", "As the Fermi level rises through the gap, the defect's charge goes from +2 to +1, then 0, then −2. (+2/+1) lies 1.13 eV above the valence-band top and 4.51 eV below the conduction-band bottom. (+1/0) lies 1.80 eV above the valence-band top and 3.84 eV below the conduction-band bottom. (0/−2) lies 3.64 eV above the valence-band top and 2.00 eV below the conduction-band bottom. It takes more than one electron at once (negative U), and there the charge −1 lies 0.47 eV higher.", "Counting from the valence-band top, the study from r²SCAN's energies, in HSE06's gap of 4.7 eV, has (+2/+1) unsettled at 0.32 eV; (+1/0) at 0.84 eV; (0/−2) at 3.03 eV. That puts (+1/0) 3.90 eV and (0/−2) 1.71 eV below HSE06's conduction-band bottom. That study's energy at a charge of +1 isn't plain r²SCAN's, whose self-interaction tends to spread a carrier. The trapped hole's energy is taken from its orbital, as calculated in the same structure without that carrier. Not all of that study's levels are settled.", "At a charge of 0, it has 6 O at 1.74 to 1.93 Å, where Ta had 6 O at 1.82 to 2.14 Å. At a charge of +1, with one unpaired electron and 87% of the atoms' spin on one O, it has 6 O at 1.79 to 1.92 Å, where Ta had 6 O at 1.82 to 2.14 Å. At a charge of +2, it has 6 O at 1.70 to 2.16 Å, where Ta had 6 O at 1.82 to 2.14 Å, and one O atom has moved 0.8 Å off its site, and two O have formed a bond of 1.44 Å. At a charge of −2, it has 3 O at 1.75 to 1.85 Å, where Ta had 6 O at 1.82 to 2.14 Å (of which 3 O are now 2.55 to 2.60 Å away), and lies 0.3 Å off the site.", "The defect's own relaxation in DD-RSH-CAM gained 0.13 eV at +2, 0.56 eV at +1, 0.02 eV at 0, 0.20 eV at −1 and 0.07 eV at −2. With self-interaction taken out, the study in r²SCAN traps a hole 0.84 eV from the valence-band top, at a charge of +1. Methods can differ by half an eV or more on such a carrier, even on one structure.", "The following capture's numbers are only for information, and aren't settled, since one of its two states isn't counted as stable. At a charge of −2 the defect can capture a hole from the valence-band top, which frees 3.16 eV. The atoms then move, by 2.4 amu^½ Å in mass-weighted distance, and give 1.15 eV to phonons, so the emission peaks at 2.01 eV. Of that relaxation, 0.29 eV is the correction for the cell's size, mostly for the ions' polarisation beyond it. The motion and its forces are only those within the cell. By the forces that set off that motion, the phonons' mean energy is 83 meV, and so the Huang–Rhys factor is 14. That makes the band 0.73 eV wide at half its height in the cold, and 0.76 eV at 300 K. The two states' parabolas cross 0.88 eV up, which is the classical barrier to capture without light. Any error in DD-RSH-CAM's gap passes into these energies. This capture is at the level (−1/−2), 3.16 eV above the valence-band top and 2.48 eV below the conduction-band bottom. That isn't among the levels above, since the state at a charge of −1 misses being stable by 0.47 eV where it comes nearest. In that state, with one unpaired electron and 40% of the atoms' spin on one As, it has 4 O at 1.70 to 2.32 Å, where Ta had 6 O at 1.82 to 2.14 Å (of which 2 O are now 2.44 to 2.50 Å away), and lies 0.3 Å off the site.", "In the study in r²SCAN, the last hole at a charge of +2 is bound hardly more deeply, if at all, than one that traps itself in the perfect crystal, which gains 0.50 eV with its self-interaction avoided. So it may belong or pass to the host, and that charge may not be stable.", "The search didn't go past a charge of +2, at which two O are bonded to each other. Such a state can often take a further hole, so a higher charge may be stable.", "The search can miss holes that are trapped on separate anions, and the hybrid was given a further start for them only where its notes say so, on one choice of atoms. So a state with several holes may lie lower than any here, by some tenths of an eV or more, which would move or add levels on the valence band's side.", "At a charge of +2, some of the holes are in a bond between the host's own O atoms. In DD-RSH-CAM the lowest such bond that we found in the perfect crystal, calculated likewise, has its own level (+2/0) 1.27 eV above the valence-band top. To move two of the defect's holes into one far away would cost 0.38 eV at +2."]}, "run_times": ["HSE06 single point, with a search for lower states, in our DFT code, 2 runs (70 atoms): 278 to 444 s each on 8 vCPUs (AMD EPYC, Intel Xeon).", "HSE06 relaxation, with a search for lower states, in our DFT code (70 atoms): 16 s on one H200.", "HSE06 band edges of the host in our DFT code (14 atoms): 24 s on 16 vCPUs (AMD EPYC).", "HSE06 relaxation of the host's own cell in our DFT code (14 atoms): 191 s on 8 vCPUs (Intel Xeon).", "HSE06 band edges of the host in our DFT code (14 atoms): 157 s on 8 vCPUs (Intel Xeon).", "HSE06 relaxation, with a search for lower states, in our DFT code, 6 runs (70 atoms): 740 to 6,210 s each on 8 vCPUs (AMD EPYC, Intel Xeon).", "DD-RSH-CAM single point, with a search for lower states, in our DFT code, 2 runs (70 atoms): 620 to 1,409 s each on 8 vCPUs (AMD EPYC, Intel Xeon).", "DD-RSH-CAM relaxation, with a search for lower states, in our DFT code, 7 runs (70 atoms): 625 to 4,823 s each on 8 vCPUs (AMD EPYC, Intel Xeon).", "DD-RSH-CAM band edges of the host in our DFT code (14 atoms): 86 s on 16 vCPUs (AMD EPYC).", "DD-RSH-CAM relaxation of the host's own cell in our DFT code (14 atoms): 487 s on 8 vCPUs (Intel Xeon).", "DD-RSH-CAM band edges of the host in our DFT code (14 atoms): 159 s on 8 vCPUs (AMD EPYC).", "HSE06 single point of a reference in our DFT code, 2 runs (1 to 2 atoms): 27 to 57 s each on 8 vCPUs (AMD EPYC).", "r²SCAN single point, with a search for lower states, in our DFT code, 5 runs (70 atoms): 41 to 134 s each on 8 vCPUs (AMD EPYC, Intel Xeon).", "r²SCAN single point of a reference in our DFT code, 2 runs (1 to 2 atoms): 4 to 6 s each on 8 vCPUs (AMD EPYC).", "G₀W₀ of the host in our DFT code (14 atoms): 18 s on 16 vCPUs (AMD EPYC).", "G₀W₀ of a doped supercell in our DFT code, 2 runs (70 atoms): 80 to 81 s each on 16 vCPUs (AMD EPYC)."]}